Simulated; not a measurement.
{"material": "amorphous Zr₆₂W₃₈", "nominal_atomic_percent": {"W": 38.0, "Zr": 62.0}, "how_its_cells_were_made": "The learned potential PET-MAD-S 1.6 cooled 6 melts of about 100 atoms (starting temperature 2400 to 2700 K) at 19 to 58 K/ps, with its pressure corrected to DFT's, to 45% of their starting temperature, and then to 300 K in a few ps. VASP, in r²SCAN at one k-point, without spin, then relaxed each glass's atoms and volume at 0 K. So fast a quench leaves more disorder than a real glass has, and the composition may really crystallise or unmix.", "cell": "Number 6 of 6. One cell's values scatter about the glass's.", "atoms_in_the_cell": {"W": 38, "Zr": 62}, "structure": {"method": "A learned potential's quench, relaxed in r²SCAN by VASP.", "cubic_cell_side_angstrom": 12.689, "positions_angstrom": {"W": [[1.3, 12.54, 2.27], [7.88, 9.72, 6.54], [7.83, 12.42, 10.67], [4.02, 5.92, 4.47], [10.59, 6.14, 12.42], [11.24, 6.89, 2.36], [2.4, 4.17, 8.58], [6.88, 8.44, 1.31], [8.69, 6.45, 1.46], [2.25, 4.08, 3.87], [5.6, 1.81, 5.99], [8.1, 2.24, 7.06], [0.59, 2.45, 2.8], [4.29, 7.85, 2.63], [7.38, 10.97, 2.07], [0.38, 4.94, 1.3], [2.75, 12.15, 0.04], [6.87, 7.23, 8.44], [1.48, 12.46, 10.33], [0.72, 2.36, 9.55], [11.65, 7.23, 7.68], [7.19, 10.25, 12.06], [12.46, 4.85, 8.63], [8.41, 4.58, 12.07], [10.23, 1.1, 6.02], [1.76, 11.22, 5.07], [8.39, 1.31, 2.13], [2.44, 11.14, 8.35], [8.04, 2.6, 4.56], [6.76, 5.33, 10.15], [5.87, 1.41, 10.54], [12.32, 4.76, 3.85], [9.45, 8.68, 8.49], [8.66, 1.85, 12.39], [3.67, 3.73, 6.18], [10.66, 2.48, 3.95], [3.23, 1.59, 1.72], [7.74, 3.84, 2.12]], "Zr": [[6.69, 6.34, 3.42], [5.18, 8.08, 10.77], [11.67, 7.43, 5.01], [7.54, 12.28, 5.5], [10.47, 3.86, 1.5], [5.13, 3.48, 3.51], [1.72, 7.18, 9.25], [0.6, 2.85, 6.24], [3.09, 4.31, 1.11], [10.89, 2.35, 8.39], [12.43, 0.19, 4.6], [10.69, 4.47, 6.33], [0.78, 1.87, 12.55], [3.02, 8.74, 5.01], [9.41, 12.08, 8.15], [5.92, 3.09, 0.1], [9.89, 8.96, 0.84], [2.23, 9.69, 11.05], [9.31, 11.87, 0.43], [6.21, 0.12, 8.18], [2.9, 7.13, 0.15], [3.74, 11.47, 3.05], [11.07, 0.45, 10.73], [1.37, 5.87, 6.25], [10.73, 10.27, 6.12], [3.11, 1.23, 7.92], [4.52, 11.58, 10.41], [9.39, 5.31, 4.02], [8.97, 8.77, 3.75], [8.87, 7.16, 6.32], [11.51, 7.43, 10.29], [5.93, 6.06, 0.41], [11.27, 0.87, 1.53], [6.79, 4.78, 6.36], [4.24, 6.13, 7.81], [5.86, 0.7, 3.3], [5.83, 7.73, 5.86], [2.87, 1.25, 4.69], [2.0, 9.64, 1.82], [0.83, 9.33, 6.86], [8.23, 7.53, 11.2], [3.29, 2.09, 11.08], [4.04, 5.14, 10.84], [8.27, 2.55, 9.81], [0.12, 7.87, 0.22], [11.08, 3.57, 11.17], [9.37, 5.42, 9.05], [1.49, 6.89, 3.09], [4.16, 9.1, 8.09], [4.47, 11.44, 6.1], [7.04, 9.98, 9.21], [0.14, 12.63, 7.61], [1.03, 4.96, 11.28], [12.59, 11.18, 12.62], [12.15, 9.99, 3.18], [4.67, 9.98, 0.57], [5.94, 0.13, 0.33], [6.04, 9.79, 3.96], [9.68, 11.91, 3.61], [9.83, 10.24, 10.76], [5.34, 3.26, 8.53], [12.22, 10.32, 9.35]]}}, "density": {"method": "The volume that VASP's r²SCAN gave after the learned potential's quench.", "known_error": "Against 31 measured amorphous metals it was 3% high on average, and its root-mean-square error in a change was 9%.", "g_per_cm3": 10.3}, "resistivity": {"method": "Calculated by the Kubo–Greenwood formula, in r²SCAN without spin, by our plane-wave PAW DFT code, at 500 eV on a shifted 3×3×3 mesh. The formula's delta function is broadened to a half-width of 0.1 eV at 1/e of its height. The conductivity is averaged over the axes. The structure is VASP's relaxed one, with no thermal motion, so the temperature enters only by the Fermi function. Spin–orbit coupling, localisation beyond the cell, and a real sample's impurities, voids and surfaces are left out.", "known_error": "It narrowly missed our bar on 93 measured amorphous metals with under 40% of Mn, Fe and Co. It was about 10% low on average, and the root-mean-square error of the logarithm was 26% (32% among films), against 53% for one constant. By a split made afterwards, the 71 that are based on transition metals give 21% against 28%, with 83% of clearly different pairs in the right order, where our bar is 85%. All ten that measure over 300 µΩ cm came out at 0.4 to 0.7 of that. Only one of the 93 held nitrogen, and none was a boride or phosphide of an early transition metal.", "cautions": ["Some of these results are doubtful; see the notes after them."], "at_300_k_microohm_cm": 143.0, "at_other_broadenings_microohm_cm": {"0.05 eV": 145.0, "0.2 eV": 139.0, "0.4 eV": 136.0}, "notes_on_the_results": {"cautions": ["In this cell, the program found no broadening at which the conductivity is level at 300 K.", "Among the checked alloys that were calculated at 100 to 200 µΩ cm, one constant did as well as this method (22%), so a small difference from another such alloy may not be real."]}}, "density_of_states": {"method": "Our sums over the same levels, in r²SCAN without spin, by our plane-wave PAW DFT code, each broadened by exp(−x²/s²) with s = 0.15 eV, and counting both spins.", "known_error": "It wasn't checked against measurements. A measured Sommerfeld coefficient is larger than the bare one, by the electrons' coupling to vibrations and spins.", "at_the_fermi_level_per_ev_and_atom": 0.97}, "run_times": ["r²SCAN ground state and Kubo–Greenwood sums in our DFT code (100 atoms): 426 s on 16 vCPUs (AMD EPYC)."]}